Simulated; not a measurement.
{"material": "amorphous Zr₅₆Ti₂₃Al₂₁ oxide", "nominal_atomic_percent": {"Al": 7.25, "O": 65.46, "Ti": 7.94, "Zr": 19.34}, "how_its_cells_were_made": "The learned potential PET-MAD-S 1.6 cooled 6 melts of about 100 atoms (starting temperature 3500 to 4000 K) at 76 to 87 K/ps, with its pressure corrected to DFT's, to 45% of their starting temperature, and then to 300 K in a few ps. VASP, in r²SCAN+rVV10 without spin, then relaxed each glass's atoms and volume at 0 K. Springs kept the hot anions from pairing. So fast a quench leaves more disorder than a real glass has, and the composition may really crystallise or unmix.", "cell": "Number 1 of 6. One cell's values scatter about the glass's.", "atoms_in_the_cell": {"Al": 8, "O": 68, "Ti": 8, "Zr": 20}, "structure": {"method": "A learned potential's quench, last relaxed in r²SCAN+rVV10 by our DFT code.", "cubic_cell_side_angstrom": 10.795, "positions_angstrom": {"Al": [[8.51, 6.05, 7.01], [4.43, 1.5, 1.55], [7.25, 1.41, 9.21], [2.46, 0.47, 7.47], [9.19, 6.56, 3.99], [8.23, 1.37, 4.2], [5.94, 7.97, 6.95], [8.98, 1.07, 0.45]], "O": [[2.13, 0.55, 9.16], [1.58, 9.43, 0.53], [1.63, 5.75, 10.72], [4.32, 5.62, 0.9], [3.84, 8.27, 0.1], [10.79, 7.36, 0.55], [6.27, 9.54, 6.01], [0.46, 8.47, 8.76], [9.49, 5.25, 8.24], [7.14, 5.06, 6.29], [10.28, 8.49, 5.48], [0.15, 6.31, 3.55], [4.69, 4.77, 9.43], [2.97, 2.0, 6.77], [6.04, 8.44, 8.76], [8.49, 4.9, 3.8], [3.33, 0.25, 1.05], [5.72, 2.95, 5.86], [8.01, 0.07, 10.15], [4.66, 9.33, 2.97], [2.69, 6.45, 4.6], [5.27, 6.38, 7.59], [7.72, 0.97, 5.91], [10.38, 1.83, 10.46], [1.72, 8.07, 6.41], [3.84, 10.32, 6.93], [4.46, 7.92, 5.84], [4.55, 4.4, 3.99], [7.78, 2.55, 0.02], [2.47, 7.66, 2.39], [9.65, 5.92, 5.68], [5.79, 6.45, 3.2], [9.16, 9.97, 7.38], [3.01, 7.03, 8.7], [7.79, 7.71, 7.06], [5.97, 0.65, 1.6], [7.17, 8.6, 1.52], [1.35, 5.2, 6.57], [4.73, 0.72, 4.89], [2.1, 3.74, 9.03], [6.98, 4.63, 1.83], [0.81, 0.07, 6.85], [9.44, 2.64, 5.06], [9.73, 0.2, 4.67], [0.24, 2.92, 6.98], [8.65, 8.31, 9.89], [4.69, 2.89, 0.52], [1.82, 3.27, 4.7], [6.66, 0.01, 8.26], [2.01, 2.57, 0.7], [3.59, 2.15, 2.99], [7.99, 7.79, 4.26], [2.47, 9.65, 4.4], [8.86, 6.69, 2.05], [9.05, 1.49, 2.34], [7.26, 4.4, 9.1], [3.75, 4.42, 6.72], [7.17, 2.69, 3.57], [1.05, 0.83, 2.51], [7.53, 10.51, 3.69], [10.65, 3.82, 2.91], [5.87, 2.29, 8.38], [10.6, 8.95, 2.93], [9.93, 10.43, 1.02], [8.69, 2.08, 8.27], [9.7, 4.47, 0.56], [2.22, 4.72, 2.14], [6.56, 6.4, 0.05]], "Ti": [[10.37, 10.72, 2.91], [0.27, 9.07, 7.06], [6.29, 9.96, 2.48], [4.08, 9.69, 5.15], [3.19, 9.21, 1.5], [7.79, 9.33, 8.73], [6.98, 6.67, 1.83], [2.0, 3.62, 7.31]], "Zr": [[10.72, 4.26, 5.2], [5.71, 4.23, 7.61], [3.85, 2.67, 4.96], [1.28, 7.96, 4.32], [8.7, 3.54, 2.23], [9.27, 3.74, 9.41], [9.76, 1.31, 6.67], [4.92, 6.96, 9.65], [5.83, 0.86, 6.68], [8.28, 9.35, 5.39], [9.25, 8.51, 0.95], [6.56, 4.41, 4.39], [1.64, 2.77, 2.71], [3.02, 4.22, 10.78], [0.32, 5.64, 1.54], [3.75, 6.01, 2.88], [6.18, 4.2, 0.03], [1.67, 7.73, 10.11], [3.14, 6.48, 6.66], [1.32, 0.7, 0.08]]}}, "density": {"method": "The volume that VASP's r²SCAN+rVV10 gave after the learned potential's quench.", "known_error": "It was 4% from the measured density (root mean square) in 45 oxide glasses and dense films.", "g_per_cm3": 4.64}, "thermal_conductivity": {"method": "Calculated by the harmonic theory of Allen and Feldman, in r²SCAN+rVV10 without spin, by our plane-wave PAW DFT code. That relaxed the cell's atoms again at its volume, to 0.003 eV/Å, and found its force constants by perturbation theory, at 500 eV and Γ. They were interpolated to 4×4×4 wavevectors, with the long-ranged forces of the Born charges. A mode's diffusivity sums its couplings to the others by the heat flux, and we gave that sum's delta function a Gaussian's standard deviation of 1.2 meV, which is four spacings of the lower half of the modes. The modes have Bose–Einstein statistics, and the structure is frozen at every temperature. Anharmonicity, the long free paths of sound waves, any electrons' heat and a film's interfaces are left out.", "known_error": "It usually reads low, and it failed its check on films. For about 55 bulk oxide glasses at room temperature, it gave a median 0.8 of the measured value, and 0.65 to 1.1 for eight in ten. About a quarter of those were measured as diffusivities, which we multiplied by our own heat capacities. For 19 oxide and nitride films the median was 0.8 too, but that range was 0.5 to 1.6, and it predicted the changes between one laboratory's films no better than assuming none. In–Zn and In–Ga–Zn oxides read 0.45 to 0.75, and no oxide of Hf or Zr could be checked. Other temperatures are nearly unchecked, and the cold values can be much lower still, as Si₃N₄'s was at 100 K.", "at_300_k_w_per_m_k": 1.02, "along_x_y_and_z_at_300_k_w_per_m_k": [0.997, 1.04, 1.02], "by_temperature_w_per_m_k": {"100 K": 0.461, "150 K": 0.67, "200 K": 0.825, "250 K": 0.938, "300 K": 1.02, "400 K": 1.12, "500 K": 1.18, "600 K": 1.22}}, "dielectric_response": {"method": "Perturbation theory in r²SCAN+rVV10 by our DFT code, on a shifted 2×2×2 mesh, with the ions' part from the harmonic modes at Γ. One soft mode can dominate that part in a cell.", "known_error": "These weren't themselves checked against measurements. In 356 oxide cells both constants were a median 2% above those of a method in VASP, whose static constant erred by about 25% against measured oxides. That one was 1.6 to 1.8 times too high for five of nine films with much La or Zr, and only 0.4 to 0.6 of the four highest measured constants, those of Nb₂O₅, SrTa₂O₆, LaLuO₃ and a bismuth borate.", "electronic_dielectric_constant": 4.4, "static_dielectric_constant": 18.7, "mean_born_charges_e": {"Al": 3.09, "O": -2.43, "Ti": 4.64, "Zr": 5.17}}, "run_times": ["r²SCAN+rVV10 relaxation, perturbation theory with a field and Allen–Feldman sums in our DFT code (104 atoms): 549 s on 16 vCPUs (AMD EPYC)."]}